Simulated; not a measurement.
{"formula": "Ca3Au", "space_group": "Cmcm", "property": "Bader charges", "method": {"name": "r²SCAN, with Bader's analysis of the density", "program": "our DFT code", "known_error": "In our tests on over 100 crystals, our DFT code's and VASP's mean charges of an element differed by 0.01 e in the median, and by about 0.3 e at most, in perchlorates, where our DFT code's match a calculation with all the electrons."}, "notes": ["Sites are numbered by element in the order of the structure's list, and are given only where an element's atoms differ by 0.05 e or more.", "A Bader charge is not an oxidation state: in a salt it's usually smaller, and in an alloy it also counts how the atoms share the space.", "Our own script averages the atoms' charges, and gives any maximum of the density on a bond between two like atoms of a non-metal or metalloid to those atoms.", "Electrons between the atoms, as in an electride, count as an atom's unless the density has a maximum there.", "The values leave out spin–orbit coupling."], "structure": {"cell": {"a": 4.127, "b": 13.222, "c": 9.678}, "sites": [["Ca", "4c", 0, 0.0753, 0.25], ["Ca", "8f", 0, 0.3531, 0.0651], ["Au", "4c", 0, 0.7439, 0.25]], "relaxed_in": "r²SCAN", "starting_structure": "a calculated one from the Alexandria database"}, "values": {"mean_charges_e": {"Ca": 1.0, "Au": -3.0}, "charges_of_unlike_sites_e": {"Ca1": 1.09, "Ca2": 0.96}, "mean_basin_volumes_Å3": {"Ca": 23.8, "Au": 60.7}}, "ground_state": {"method": "r²SCAN", "program": "our DFT code", "energy_above_hull_meV_per_atom": 10, "magnetic_order": "none"}, "notes_on_the_results": {"notes": ["The remaining notes are on the crystal's structure and ground state.", "Another structure of this formula, a measured one (COD 1510066) in space group Pnma, lies 8 meV per atom below the crystal."]}, "run_times": {"this_property": ["Our DFT code, r²SCAN single point with Bader charges (8 atoms, 400 k-points): 29 s on 4 vCPUs (AMD EPYC)."]}}